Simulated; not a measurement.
{"formula": "NaTiBr4", "space_group": "P2/m", "property": "Bader charges", "method": {"name": "r²SCAN+U+rVV10 (U = 1.4 eV on Ti), with Bader's analysis of the density", "program": "our DFT code", "known_error": "In our tests on over 100 crystals, our DFT code's and VASP's mean charges of an element differed by 0.01 e in the median, and by about 0.3 e at most, in perchlorates, where our DFT code's match a calculation with all the electrons."}, "notes": ["A Bader charge is not an oxidation state: in a salt it's usually smaller, and in an alloy it also counts how the atoms share the space.", "Our own script averages the atoms' charges, and gives any maximum of the density on a bond between two like atoms of a non-metal or metalloid to those atoms.", "The remaining notes are on the crystal's structure and ground state.", "In our tests on five chlorides and bromides, the gap in r²SCAN with a U was up to 1.5 eV too narrow.", "r²SCAN+U+rVV10 can choose the wrong magnetic order, or give one to a crystal that really has none.", "A U can give moments to a compound with one d electron that really has none, as it does the metal SrVO₃, and VO₂, whose ions really pair."], "caution": "The crystal's structure or ground state is in some doubt; see the notes after the results.", "values": {"mean_charges_e": {"Na": 0.87, "Ti": 1.8, "Br": -0.67}, "mean_basin_volumes_Å3": {"Na": 9.2, "Ti": 10.6, "Br": 37.1}}, "structure": {"cell": {"a": 6.166, "b": 3.91, "c": 7.045, "beta": 91.65}, "sites": [["Na", "1a", 0, 0, 0], ["Ti", "1f", 0, 0.5, 0.5], ["Br", "2m", 0.2383, 0, 0.3586], ["Br", "2n", 0.2464, 0.5, 0.7949]], "relaxed_in": "r²SCAN+U+rVV10 (U = 1.4 eV on Ti)", "starting_structure": "a calculated one from the Alexandria database"}, "ground_state": {"method": "r²SCAN+U+rVV10", "program": "our DFT code", "energy_above_hull_meV_per_atom": 15, "magnetic_order": "ferromagnetic", "kind_of_order_is_decided_in_this_method": false}, "notes_on_the_results": {"notes": ["The remaining notes are on the crystal's structure and ground state.", "The magnetic order is undecided, since the lowest states are too close to rank with confidence."]}, "run_times": {"this_property": ["Our DFT code, r²SCAN+U+rVV10 single point with Bader charges (6 atoms, 224 k-points, spin-polarised): 20 s on 16 vCPUs (Intel Xeon)."]}}